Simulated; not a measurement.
{"formula": "Nb2CoAu", "space_group": "P4/mmm", "property": "magnetocrystalline anisotropy and orbital moments", "method": {"name": "r²SCAN with spin–orbit coupling, in the projected form, by second variation, summed by tetrahedra", "program": "dft", "known_error": "On 20 ferromagnetic metals in our tests, given their measured structures and orders, it had the measured easy direction for 16 and the anisotropy constant within a factor of two for 10, but another order can reverse its sign. r²SCAN has no unique form for spins that can tilt. On 60 random magnets with small cells, in the DFT code but with smearing, older PAW data and coarser k-meshes, the spin–orbit part in its multicollinear form, which we trust less, differed from the projected form's by a median of 21%, and had the other sign for 6. In the projected form, second variation came within 10% of self-consistent runs for 56 of the 58 of those that had both."}, "notes": ["In the calculated order, spins are opposed in all of the Co–Co pairs at 2.80 Å and in none at 3.96 Å. The real crystal's pattern can be another.", "With so heavy an element, second variation can be a third off a self-consistent result.", "The anisotropy is for 0 K, and includes the dipolar energy. We haven't tested the orbital moments against measurements.", "The remaining notes are on the crystal's structure and ground state.", "r²SCAN puts the magnetic metals Cr, Fe and Co too low in energy beside many of their compounds, so one that has been made can seem unstable, most of all where that element is among its competing phases.", "r²SCAN can give a metal moments that are too large, or that the real one lacks, and can choose the wrong order."], "structure": {"cell": {"a": 2.803, "c": 8.059}, "sites": [["Nb", "2g", 0, 0, 0.2206], ["Co", "1c", 0.5, 0.5, 0], ["Au", "1d", 0.5, 0.5, 0.5]], "relaxed_in": "r²SCAN", "starting_structure": "a calculated one from the Alexandria database"}, "values": {"anisotropy_constant_MJ_per_m3": 0.67, "anisotropy_energy_meV_per_magnetic_atom": 0.26, "easy_axis": "c", "direction_is_clear_of_the_k_point_error": true, "orbital_moments_μB": {"spins along c": {"Co": 0.065}, "spins along a": {"Co": 0.058}}}, "ground_state": {"method": "r²SCAN", "program": "dft", "energy_above_hull_meV_per_atom": 27, "magnetic_order": "antiferromagnetic"}, "notes_on_the_results": {"notes": ["Spin–orbit coupling is added to the collinear state by second variation. In r²SCAN the spin moments within atomic spheres are Co ±1.54 μB.", "The easy axis is c. Spins at right angles to it, along a, cost 0.264 meV per magnetic atom more, so K = 0.67 MJ/m³, to within about 0.01 from the k-points and how they are summed.", "In meV per magnetic atom, the energy along a less that along c is made of +0.246 from spin–orbit coupling in second variation with smearing, +0.007 from removing the smearing and +0.011 from the dipolar fields between the atoms (without a sample's shape). Half the change in each element's spin–orbit energy is Nb −0.007, Co +0.139, Au +0.100. That splits what two elements cause together equally between them, and would add up to the first part if second order were exact.", "Orbital moments are means over a site's atoms, projected on orthogonalised (Löwdin) atomic orbitals, in second variation, and positive where parallel to the atom's spin.", "The dipolar part is summed over the spin density of the run without spin–orbit coupling. It leaves out each atom's field on itself, taking an atom to be all the points that lie nearest to it. With touching spheres as the atoms, it would be +0.010 meV per magnetic atom, in place of +0.011.", "In its projected form, r²SCAN sees the spin density only along the direction that is being tested, so a tilt of the spins away from that direction has no exchange field.", "The finest k-mesh has 4,096 points. The directions' energies are summed on it by tetrahedra, which have no smearing but converge more slowly with the k-mesh. The density, the spin and orbital moments and the elements' shares have a Gaussian smearing of 0.1 eV. The PAW data and the cutoff, of 561 eV, are the defaults of the DFT code."]}, "run_times": {"this_property": ["r²SCAN single point (8 atoms, 512 k-points, spin-polarised): 26 s on 4 vCPUs (Intel Xeon).", "NumPy and SciPy, dipolar sum over the spin density: 4 s on 4 vCPUs (Intel Xeon).", "r²SCAN single point with force-theorem magnetic anisotropy, continued from the converged state, 2 runs (8 atoms, 512 k-points, spin-polarised): 77 s and 4.0 min (4,096-point k-mesh for the non-self-consistent bands) on 4 vCPUs (Intel Xeon).", "Together these used 23 vCPU-minutes."]}}